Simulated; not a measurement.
{"formula": "Cs2SnI6", "space_group": "Fm-3m", "property": "the optical frequencies, with the atoms that move in each", "method": {"name": "lattice dynamics at Γ, starting from the crystal as relaxed in PBEsol", "program": "our DFT code", "run_in": "PBEsol", "as_run": ["Our DFT code calculated the vibrations at Γ by perturbation theory in PBEsol, for the relaxed crystal."], "in_general": "The harmonic frequencies at the zone centre of the primitive cell are calculated in the ground state's own method and magnetic order, for a metal or an insulator. They leave out the longitudinal shift, anharmonicity and the rest of the zone, so they can't show that a crystal is stable. Against 15 or more crystals' measurements, r²SCAN's and HSE06's highest frequency was typically 2 or 3% off, more if soft. Our DFT code gives the force constants, or VASP the forces on displaced atoms, from which our own scripts take them. The scripts impose the crystal's symmetry and the acoustic sum rule, and find the modes."}, "notes": ["Our DFT code calculated the vibrations at Γ by perturbation theory in PBEsol, for the relaxed crystal."], "caution": "Some of these results are doubtful; see the notes after them.", "values": {"lowest_optical_vibration_at_Γ_in_cm⁻¹": 2, "highest_vibration_at_Γ_without_the_longitudinal_shift_in_cm⁻¹": 158}, "structure": {"cell": {"a": 11.552}, "sites": [["Cs", "8c", 0.25, 0.25, 0.25], ["Sn", "4a", 0, 0, 0], ["I", "24e", 0.2484, 0, 0]], "relaxed_in": "PBEsol", "starting_structure": "a measured one from the Crystallography Open Database"}, "notes_on_the_results": {"notes": ["Optical vibrations at Γ in cm⁻¹, each with the element that has the largest share of its kinetic energy: 2 (×3, 100% I), 34 (×3, 96% Cs), 38 (×3, 76% Cs), 46 (×3, 100% I), 67 (×3, 96% I), 74 (×3, 85% I), 91 (×2, 100% I), 120 (100% I), 158 (×3, 71% Sn).", "The lowest frequency is too near zero to tell whether the crystal would distort, since for such a vibration a real one under 20 cm⁻¹ can't be told from an imaginary one.", "Each element's frequency in cm⁻¹, if one of its atoms moved in every primitive cell, all in step, with the other atoms held, as a root mean square over sites and directions: Cs 35, Sn 137 and I 70. The root mean square of all the frequencies at Γ, with the three acoustic ones as zero, is 75 cm⁻¹."], "on_the_method": {"caveats": ["The lowest frequency is too near zero to tell whether the crystal would distort, since for such a vibration a real one under 20 cm⁻¹ can't be told from an imaginary one."]}}, "run_times": {"this_calculation": ["Our DFT code, PBEsol DFPT Γ-point phonons with their ground state (9 atoms, 6×6×6 k-mesh): 74 s on 16 vCPUs (AMD EPYC)."]}}